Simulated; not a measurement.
{"formula": "Mn3FeTe6", "space_group": "R3", "property": "relaxed structure and formation energy", "method": {"name": "r²SCAN", "program": "dft", "known_error": "On magnetic metals in our tests, it missed measured formation enthalpies by 0.08 eV per atom and volumes by 2% on average. Its competing phases and elements may have used any of our builds. Put on one zero, their energies agreed within 0.13 meV per atom in nine of ten, but about one magnetic run in fifty ended in another state."}, "notes": ["A learned potential took the relaxation's first steps, and DFT finished it. No distortion of lower symmetry was looked for, except any that an order of spins or orbitals brings, so the crystal may be unstable against one.", "The values with spin–orbit coupling rest on a further run, with no atom moved and the spins started along c. All the others leave it out.", "The hull is built from a list of measured and predicted phases of these elements, in the same method. Most of those were relaxed by a learned potential and then loosely by DFT, which in a few left the potential's cell as it was.", "In our tests the cohesive energies of 22 transition metals missed by 0.4 eV per atom on average, and a compound carries its elements' errors in proportion.", "The states at the Fermi level are averaged over about 0.1 eV.", "A label such as Mn1 counts that element's sites, in the structure's order.", "Our list of phases has no other structure of this formula, so none was compared.", "r²SCAN can give a metal moments that are too large, or that the real one lacks, and can choose the wrong order."], "values": {"formation_energy_eV_per_atom": -0.319, "energy_above_hull_meV_per_atom": 72, "cohesive_energy_eV_per_atom": 3.12, "band_gap_eV": 0.0, "states_at_fermi_level_per_eV_per_atom": 0.38, "unenhanced_sommerfeld_coefficient_mJ_per_K2_per_mol_of_atoms": 0.91, "density_g_per_cm3": 6.29, "volume_Å3_per_atom": 26.04, "magnetic_order": "ferrimagnetic", "kind_of_order_is_decided_in_this_method": true, "net_moment_μB_per_formula_unit": 7.16, "formation_energy_with_spin_orbit_eV_per_atom": -0.318, "band_gap_with_spin_orbit_eV": 0.0, "states_at_fermi_level_with_spin_orbit_per_eV_per_atom": 0.41, "dimensions_of_bonding": 3, "is_polar": true, "nearest_neighbours_Å": {"Fe–Te": 2.75, "Mn–Te": 2.76}, "neighbours": {"Mn1": "6 Te (3 at 2.76 and 3 at 2.79 Å) [MnTe₆ octahedron, angles 85 to 97°]", "Mn2": "6 Te (3 at 2.78 and 3 at 2.81 Å) [MnTe₆ octahedron, angles 86 to 97°]", "Mn3": "6 Te (3 at 2.77 and 3 at 2.79 Å) [MnTe₆ octahedron, angles 87 to 96°]", "Fe": "6 Te (3 at 2.75 and 3 at 2.77 Å) [FeTe₆ octahedron, angles 86 to 97°]", "Te1": "3 Mn (1 at 2.76, 1 at 2.78 and 1 at 2.79 Å) and 1 Fe at 2.77 Å", "Te2": "1 Fe at 2.75 Å and 3 Mn (1 at 2.77, 1 at 2.79 and 1 at 2.81 Å)"}, "shortest_distances_of_other_pairs_Å": {"Mn–Fe": 3.31, "Mn–Mn": 3.33}, "lowest_mixture_of_other_formulas": [{"formula": "MnTe", "space_group": "P4/nmm", "share_of_atoms": 0.6, "formation_energy_eV_per_atom": -0.607, "structure_is_from": "our own calculations"}, {"formula": "FeTe", "space_group": "Cmme", "share_of_atoms": 0.2, "formation_energy_eV_per_atom": -0.134, "structure_is_from": "the Materials Project"}, {"formula": "Te", "share_of_atoms": 0.2}], "energy_above_that_mixture_meV_per_atom": 72}, "structure": {"cell": {"a": 7.021, "c": 18.297}, "sites": [["Mn", "3a", 0, 0, 0], ["Mn", "3a", 0, 0, 0.1818], ["Mn", "3a", 0, 0, 0.5], ["Fe", "3a", 0, 0, 0.681], ["Te", "9b", -0.0156, 0.6524, 0.9246], ["Te", "9b", -0.0125, 0.3336, 0.423]], "relaxed_in": "r²SCAN", "before_relaxation": {"source": "a calculated one from the Alexandria database", "space_group": "R3", "cell": {"a": 6.88, "c": 17.043}, "sites": [["Mn", "3a", 0, 0, 0], ["Mn", "3a", 0, 0, 0.1665], ["Mn", "3a", 0, 0, 0.501], ["Fe", "3a", 0, 0, 0.6623], ["Te", "9b", 0, 0.6648, 0.9179], ["Te", "9b", 0.0086, 0.3417, 0.4154]]}}, "notes_on_the_results": {"notes": ["Through its 6 Te, Mn1 shares a face with 1 Mn, edges with 3 Fe, and corners with 9 Mn (Mn–Te–Mn 125 to 132°). Through its 6 Te, Mn2 shares a face with 1 Mn, edges with 3 Mn, and corners with 3 Mn (Mn–Te–Mn 125°) and 6 Fe. Through its 6 Te, Mn3 shares a face with 1 Fe, edges with 3 Mn, and corners with 6 Mn (Mn–Te–Mn 132°) and 3 Fe. Through its 6 Te, Fe shares a face with 1 Mn, edges with 3 Mn, and corners with 9 Mn.", "The formation energy is relative to antiferromagnetic δ-Mn (lower in r²SCAN than its usual form), ferromagnetic bcc Fe and trigonal Te.", "The MnTe in the mixture lies 49 meV per atom below its usual form, which is in space group P6_3/mmc (COD 1537607)."]}, "run_times": {"relaxation_and_ground_state": ["The learned potential PET-OMat, first guess at the structure, which DFT may not use (10 atoms): 8 s on 4 vCPUs (Intel Xeon).", "r²SCAN single point (10 atoms, 50 k-points, spin-polarised): 29 s on 4 vCPUs (Intel Xeon).", "r²SCAN single point, 47 runs (spin-polarised): from 7 s (10 atoms, 6×6×6 k-mesh, light settings) to 98 s (20 atoms, 108 k-points, light settings) on 16 vCPUs, summing to 21 min.", "r²SCAN relaxation, 5 runs (10 atoms, spin-polarised): from 26 s (5×5×5 k-mesh, 9 steps) to 46 s (6×6×6 k-mesh, 7 steps) on 16 vCPUs, summing to 2.9 min.", "r²SCAN single point, 9 runs (spin-polarised, light settings): from 29 s (20 atoms, 108 k-points) to 75 s (10 atoms, 196 k-points) on 16 vCPUs, summing to 6.6 min.", "r²SCAN single point (10 atoms, 50 k-points, spin-polarised): 51 s on 4 vCPUs (AMD EPYC).", "r²SCAN single point with band energies (10 atoms, 7×7×7 k-mesh, bands at 172 k-points, spin-polarised): 54 s on 16 vCPUs (AMD EPYC).", "r²SCAN single point with density of states (10 atoms, 4×4×4 k-mesh, 8×8×8 k-mesh for the density of states, spin-polarised): 21 s on 16 vCPUs (AMD EPYC).", "r²SCAN+SOC single point with density of states (10 atoms, 4×4×4 k-mesh, 8×8×8 k-mesh for the density of states): 51 s on 16 vCPUs (AMD EPYC).", "Together these used 8.8 vCPU-hours."]}}